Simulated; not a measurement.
{"formula": "TiPd4In3", "space_group": "P4/mmm", "property": "electric field gradients and quadrupole couplings", "method": {"name": "r²SCAN", "program": "our DFT code", "known_error": "In our tests on 74 crystals, 83 quadrupole couplings of various elements lay typically 10% from the measured ones, and within 25% four times in five, though small ones can be far off."}, "notes": ["The gradients are for atoms at rest. Vzz is the tensor's principal value of largest size. A coupling is the size of eQVzz/h, for the isotope's tabulated quadrupole moment Q (Stone, IAEA, INDC(NDS)-0833, 2021). A site's number counts its element's sites in the structure's order.", "Spin–orbit coupling is left out, which can move the gradients at and beside In. In our tests it moved some heavy elements' by next to nothing, and Bi's in Bi₂Se₃ by over half.", "The gradient at Pd is what is left of large parts that cancel. In our repeats of gradients over 0.3 × 10²¹ V/m² that passed our other checks, our DFT code's and VASP's sizes differed by over a quarter at 3 of 36 sites of Pd and 12 of 55 of Pt."], "caution": "Some of these results are doubtful; see the notes after them.", "structure": {"cell": {"a": 4.57, "c": 6.5}, "sites": [["Ti", "1a", 0, 0, 0], ["Pd", "4i", 0, 0.5, 0.2365], ["In", "1b", 0, 0, 0.5], ["In", "1c", 0.5, 0.5, 0], ["In", "1d", 0.5, 0.5, 0.5]], "relaxed_in": "r²SCAN", "starting_structure": "a calculated one from the Alexandria database"}, "values": {"sites": {"Ti": {"Vzz_1e21_V_per_m2": 0.24, "asymmetry": 0.0, "isotope": "49Ti", "quadrupole_coupling_size_MHz": 1.46, "highest_NQR_line_MHz": 0.313}, "Pd": {"Vzz_1e21_V_per_m2": -1.84, "asymmetry": 0.2, "isotope": "105Pd", "quadrupole_coupling_size_MHz": 29.4, "highest_NQR_line_MHz": 8.75}, "In1": {"Vzz_1e21_V_per_m2": -12.4, "asymmetry": 0.0, "Vzz_axis": "along c", "isotope": "115In", "quadrupole_coupling_size_MHz": 232, "highest_NQR_line_MHz": 38.6}, "In2": {"Vzz_1e21_V_per_m2": 7.85, "asymmetry": 0.0, "Vzz_axis": "along c", "isotope": "115In", "quadrupole_coupling_size_MHz": 147, "highest_NQR_line_MHz": 24.4}, "In3": {"Vzz_1e21_V_per_m2": -0.42, "asymmetry": 0.0, "Vzz_axis": "along c", "isotope": "115In", "quadrupole_coupling_size_MHz": 7.79, "highest_NQR_line_MHz": 1.3}}}, "ground_state": {"method": "r²SCAN", "program": "our DFT code", "energy_above_hull_meV_per_atom": 13, "magnetic_order": "none"}, "notes_on_the_results": {"notes": ["At In3, a coarser mesh of k-points changes the gradient by 13%.", "By Löwdin's projections, In1's p orbital along the axis of Vzz holds 1.00 electrons, and the two across it 0.71 each on average; In2's p orbital along the axis of Vzz holds 0.69 electrons, and the two across it 0.86 each on average; In3's p orbital along the axis of Vzz holds 0.71 electrons, and the two across it 0.72 each on average. These counts move charge from anions to cations, so they compare only between sites with like neighbours, and to about 0.03 electron. In our tests such counts followed large changes of a gradient, but not always those of about 10%.", "At Ti and Pd, a coarser mesh of k-points may change the gradient by up to a quarter, or by 0.04 × 10²¹ V/m² where it is small."]}, "run_times": {"this_property": ["Our DFT code, r²SCAN single point with electric field gradients (8 atoms, 2,916 k-points): 13 s on 16 vCPUs (AMD EPYC).", "Our DFT code, r²SCAN single point with electric field gradients (8 atoms, 1,372 k-points): 30 s on 4 vCPUs (AMD EPYC).", "Our DFT code, r²SCAN single point (8 atoms, 640 k-points): 24 s on 4 vCPUs (AMD EPYC).", "Together these used 7.1 vCPU-minutes."]}}